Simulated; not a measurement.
{"formula": "CsIO3", "space_group": "R3m", "property": "relaxed structure and ground state", "method": {"name": "LDA", "program": "dft", "in_general": "The crystal is relaxed with density functional theory in a plane-wave PAW code, using LDA, the local density approximation, with spin. DFT starts from a learned potential's guess (PET-MAD or PET-OMat) where that lies near the starting structure, and from the starting structure too where the guess goes far. A few collinear magnetic orders are tried wherever a moment survives, and the relaxation keeps the starting symmetry unless such an order lowers it. All this is at 0 K, for perfectly ordered crystals, without zero-point energy, spin–orbit coupling, a Hubbard U or long-range dispersion forces.", "caveats": ["Its PAW files were made for PBE, and in tests two programs' LDA formation energies typically differed by 0.01 eV per atom, and by 0.02 in oxides."]}, "values": {"volume_Å3_per_atom": 18.09, "density_g_per_cm3": 5.65, "formation_energy_eV_per_atom": -1.226, "band_gap_eV": 2.47, "least_direct_gap_eV": 2.47, "magnetic_order": "none"}, "structure": {"cell": {"a": 6.361, "c": 7.744}, "sites": [["Cs", "3a", 0, 0, 0], ["I", "3a", 0, 0, 0.484], ["O", "9b", 0.1454, 0.8546, 0.371]], "relaxed_in": "LDA", "starting_structure": "a calculated one from the Open Quantum Materials Database", "before_relaxation": {"space_group": "R3m", "cell": {"a": 6.53, "c": 8.004}, "sites": [["Cs", "3a", 0, 0, 0], ["I", "3a", 0, 0, 0.4803], ["O", "9b", 0.1435, 0.8565, 0.373]]}}, "notes_on_the_results": {"notes": ["Relaxed CsIO₃: space group R3m, 5 atoms in the primitive cell, 18.09 Å³ per atom, 5.65 g/cm³", "Neighbours: Cs has 12 O (3 at 3.09, 6 at 3.20 and 3 at 3.29 Å) [CsO₁₂ cuboctahedron]. I has 3 O at 1.82 Å [IO₃ trigonal pyramid]. O has 1 I at 1.82 Å and 4 Cs (1 at 3.09, 2 at 3.20 and 1 at 3.29 Å).", "Formation energy: −1.226 eV per atom, from bcc Cs (space group Im-3m), solid I₂ (space group Cmce) and O₂ molecules.", "Magnetism: no moments survive from a start with parallel spins.", "Band gap (LDA): 2.47 eV, direct, at the zone-boundary point k = (0, 1, 0.5). Here k is in the reciprocal axes of the conventional cell."]}, "run_times": {"this_calculation": ["LDA single point, 2 runs (5 atoms): 4 s (108 k-points, spin-polarised) and 11 s (500 k-points) on 4 vCPUs (AMD EPYC).", "LDA relaxation (5 atoms, 108 k-points, 7 steps): 8 s on 4 vCPUs (AMD EPYC).", "LDA single point with band energies, 2 runs (5 atoms, 108 k-points): 6 s (bands at 17 k-points) and 12 s (bands at 104 k-points) on 4 vCPUs (AMD EPYC).", "Together these used 2.7 vCPU-minutes."]}}